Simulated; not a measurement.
{"material": "amorphous Si₃₂Te₆₈", "family": "selector and phase-change alloys", "design": {"base": "Te", "second": "Si", "second_percent": 32, "third": null, "third_percent": 0, "fourth": null, "fourth_percent": 0}, "nominal_atomic_percent": {"Si": 32.0, "Te": 68.0}, "method": "A learned potential (a NEP) cooled 6 melts of about 100 atoms (starting temperature 1200 K) at 0.7 K/ps, under 0.3 GPa, and another, PET-MAD, annealed them. r²SCAN+rVV10 then relaxed each glass's atoms and volume at 0 K. The melts were cooled under a load, which was chosen to bring six trial glasses near their measured densities. So fast a quench leaves more disorder than a real glass has, and the composition may really crystallise or unmix. The cells were relaxed in r²SCAN+rVV10 at one k-point, without spin, first by VASP and then more tightly by our DFT code, which moved a cell's atoms by up to 0.23 Å. The density, the neighbours, the spectrum and HSE06's levels are our DFT code's, of the cells as it left them. The moduli, the formation energy and any dielectric constant are VASP's, of the cells as VASP had left them. A cell counts as relaxed if no force is over 0.15 eV/Å. A learned potential proposes how the ions follow a strain or a field, and directions in which it slides are pinned. That can leave one cell's modulus a fifth too high. The moduli are Voigt's averages, an upper bound. Neighbours are counted within 0.4 Å of the sum of their covalent radii but not across four-membered rings, and their means are over the atoms. The mean bond length averages each kind of bond's median. The formation energy is from the elements' crystals and molecules, whose runs had their own cutoff and k-meshes, with no correction. The electrons' responses are plain r²SCAN's. The spectrum is our DFT code's, of independent electrons on a 2×2×2 mesh, with the empty bands raised by HSE06's shift. Tauc's line is fitted where α is 100,000 to 400,000 per cm. The index is at 1550 nm, from that spectrum alone. The index leaves out the defects' absorption, below the Tauc gap or under 0.25 eV in r²SCAN. From that cut up to the foot of the range of Tauc's fit, or to 0.2 eV above the cut if that is higher, ε₂ is capped by a curve of Tauc's form, (1 − cut/E)², which is scaled to meet the spectrum there, so that ε₂ falls to zero with no step. That shape is a choice. The index's standard error holds the cut and the cap still. A nearly gapless cell's index can be a fifth from the others'. The gap between a cell's HSE06 levels is left out where its gap at Γ in r²SCAN+rVV10 is under 0.25 eV, as such a cell may have a lower state with spin. In plain r²SCAN the mean gap of the cells whose HSE06 gaps are given is 0.71 eV at Γ, but 0.65 eV on the spectrum's mesh, so a gap at Γ can overstate a cell's band gap.", "check_against_measurements": {"summary": "Against measurements on chalcogenide films and glasses, this method's mean error, and its root-mean-square error in a change, were: density 3% low and 4% (32 cases, and 1 with no value); Young's modulus 14% low and 20% (32 cases); index 7% high and 11% (18 cases); dielectric constant κ 4% high and 24% (8 cases, and 2 with no value); Tauc gap 22% low and 29% (27 cases). Over amorphous materials of all sorts, they were 1% high and 2% for 50 bond lengths, and 1% high and 13% for 53 coordination numbers. Between like materials the Tauc gap did no better than predicting no change. There were too few cases to judge dielectric constant κ. No formation energy or thermal conductivity was compared. The check didn't have the cap on the spectrum, or our DFT code's relaxation, spectra and levels, so the errors with those are untested.", "properties": {"density": {"bar": "met", "least_change_taken_as_resolved": "10%"}, "Young's modulus": {"bar": "missed, with an error in a change of 20%, against a bar of 13% and 44% for predicting no change", "least_change_taken_as_resolved": "22%"}, "refractive index": {"bar": "missed, with an error in a change of 11%, against a bar of 3.5% and 22% for predicting no change", "least_change_taken_as_resolved": "13%"}, "mean bond length": {"bar": "missed, with an error in a change of 2.7% among films, against a bar of 2% and 22% for predicting no change", "least_change_taken_as_resolved": "4%"}, "mean coordination number": {"bar": "missed, with an error in a change of 13% (15% among films), against a bar of 10% and 69% for predicting no change", "least_change_taken_as_resolved": "17%"}}, "failed": {"Tauc gap, between like materials": "an error in a change of 29%, against a bar of 9% and 24% for predicting no change"}}, "density_g_per_cm3": {"mean": 4.452, "standard_error": 0.045, "cells": 6}, "youngs_modulus_gpa": null, "refractive_index": {"mean": 2.946, "standard_error": 0.043, "cells": 6}, "static_dielectric_constant": {"mean": 10.871, "standard_error": 0.453, "cells": 3}, "tauc_gap_ev": {"mean": 1.173, "standard_error": 0.045, "cells": 6}, "mean_coordination": {"mean": 2.65, "standard_error": 0.004, "cells": 6}, "mean_bond_length_angstrom": {"mean": 2.548, "standard_error": 0.002, "cells": 6}, "formation_energy_ev_per_atom": {"mean": 0.023, "standard_error": 0.003, "cells": 6}, "reuss_lower_bound_on_youngs_modulus_gpa": null, "neighbours": {"Si": {"Si": {"number": 0.583, "median_distance_angstrom": 2.364}, "Te": {"number": 3.417, "median_distance_angstrom": 2.533}}, "Te": {"Si": {"number": 1.608, "median_distance_angstrom": 2.533}, "Te": {"number": 0.407, "median_distance_angstrom": 2.787}}}, "spectrum": {"note": "Near and below the gap it includes the defect states that so fast a quench leaves. There one cell's transition can dominate, and so coarse a mesh can exaggerate it. Points that those lowest transitions dominate are left out.", "photon_energy_ev": [0.2, 1.2, 1.7, 2.2, 2.7, 3.2, 3.7, 4.2], "epsilon_2": [0.0, 0.556, 2.442, 4.993, 7.255, 8.204, 8.33, 9.014]}, "each_cells_hse06_gap_between_levels_at_gamma_ev": [1.141, null, 1.306, 1.311, 0.834, 0.757], "hse06_shift_of_the_spectrum_ev": 0.395, "each_cells_refractive_index": [2.978, 3.016, 2.939, 2.837, 3.083, 2.811], "notes_on_the_results": {"why_null": "Values of youngs_modulus_gpa and reuss_lower_bound_on_youngs_modulus_gpa that aren't known to be sound are left out.", "remarks": ["Cell 2 gave no response to a field. As VASP had left it, its gap in r²SCAN is under 0.25 eV, which is too narrow for a finite field.", "HSE06's highest filled and lowest empty levels at Γ may be a defect's.", "HSE06's shift is how much further apart it puts the six levels on each side of the gap, on average, than r²SCAN does.", "Tauc's line is fitted to the cells' mean r²SCAN spectrum of independent electrons, raised by HSE06's shift, where α is 100,000 to 400,000 cm⁻¹.", "The cells that have a spectrum have a mean density of 4.452 g/cm³.", "The index depends on the place and the shape of its cut. With a linear ramp from 0.2 eV below the cut to 0.2 eV above it, in place of the cap, it would be 2.969."]}, "run_times": ["melt and quench on a learned NEP in LAMMPS, and an anneal on PET-MAD-S 1.6, 6 runs (100 atoms): 765 to 2,801 s each on 4 vCPUs (AMD EPYC, Intel Xeon).", "r²SCAN+rVV10 relaxation in our DFT code, 6 runs (100 atoms): 40 to 160 s each on 8 vCPUs (AMD EPYC, Intel Xeon).", "r²SCAN optical spectrum and HSE06 levels in our DFT code, 6 runs (100 atoms): 107 to 191 s each on 16 vCPUs (AMD EPYC, Intel Xeon)."]}